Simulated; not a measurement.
{"formula": "BaNi2Zn3", "space_group": "Cmcm", "property": "optical response and colour of a metal", "method": {"name": "r²SCAN", "program": "dft", "known_error": "In our tests on 21 metals, its reflectance near 633 nm missed the measured one by 4 percentage points in the median, but by 19 to 28 in copper, TiN and AuAl₂, and in an earlier test by 38 in VN."}, "notes": ["The spectrum is that of independent particles, without local fields or spin–orbit coupling. The free electrons' damping isn't calculated, but taken as 0.1 eV. The transitions between bands are smeared by 0.1 eV, and their lifetimes, which would smooth peaks and dips, are left out.", "A reflectance is a flat surface's at normal incidence, and the colour is that of its mirror reflection in daylight. They and ε are means over polarisations. The film is free-standing and has that mean ε, and the sunlight is AM1.5G. The sphere is far smaller than the wavelength, and a value for a range is a mean over photon energy.", "The lowest plasmon is taken as the first energy at which ε₁ rises through zero with an ε₂ under 2, or under 5 if that zero is sharp. The strongest peak of energy loss can lie far higher. Over 8 eV ε₁ often grazes zero, so the plasmon can be many eV wide, and another zero could have counted. Its energy hasn't been tested against measurement."], "structure": {"cell": {"a": 10.488, "b": 7.831, "c": 5.161}, "sites": [["Ba", "4c", 0, 0.1571, 0.25], ["Ni", "8e", 0.3049, 0, 0], ["Zn", "4c", 0, 0.5671, 0.25], ["Zn", "8g", 0.2053, 0.7693, 0.25]], "relaxed_in": "r²SCAN", "starting_structure": "a calculated one from the Open Quantum Materials Database"}, "values": {"unscreened_plasma_energy_of_free_electrons_eV": 3.01, "least_unscreened_plasma_energy_over_polarisations_eV": 2.91, "polarisation_of_plasmon_and_onset": "none, as they are those of the mean ε", "lowest_plasmon_eV": 11.02, "interband_onset_eV": null, "reflectance_percent": {"450 nm": 45, "550 nm": 53, "633 nm": 61, "650 nm": 62}, "permittivity_at_633_nm": {"ε1": -7.4, "ε2": 13}, "interband_ε2": {"0.5 eV": 93, "0.75 eV": 69, "1 eV": 39, "1.25 eV": 29, "1.5 eV": 22, "2 eV": 12, "3 eV": 10, "5 eV": 5.8}, "plasmonic_quality_−ε1/ε2_at_633_nm": 0.57, "colour_CIELAB": {"L*": 78, "a*": 3, "b*": 9, "C*": 9}, "sunlight_absorbed_by_an_opaque_piece_percent": 38, "daylight_through_a_10_nm_film_percent": 37, "width_of_hyperbolic_range_eV": 0.0, "absorption_of_a_small_sphere_in_water_um2_per_um3": {"400 to 700 nm": 23, "700 to 1350 nm": 5.1}, "mean_interband_ε2_from_800_to_2500_nm": 48}, "ground_state": {"method": "r²SCAN", "program": "dft", "energy_above_hull_meV_per_atom": 0, "magnetic_order": "none"}, "notes_on_the_results": {"notes": ["The free electrons' plasma energy is 3.01 eV (3.1 along a, 3.0 along b and 2.9 along c). With the transitions between bands, the lowest plasmon lies at 11.02 eV, where the mean ε₁ rises through zero and ε₂, with the free electrons' part, is 1.1.", "The mean ε₂ of the transitions between bands is already over 1 at 0.3 eV, the lowest energy that is looked at, so no onset is given. A clear window, in which it stays under 1 just above the plasmon, is looked for only where the plasmon lies under 5 eV.", "At 633 nm, by axis, ε is −7.2 + 13i along a, −11 + 13i along b and −4.3 + 13i along c. Depending on the polarisation, it reflects 60% along a, 67% along b and 55% along c, a contrast of 13 points by the unrounded values.", "The absorption of a small sphere of it in water has no strong, clear peak between 0.5 and 5 eV, but rises to 83 μm² per μm³ by 5 eV. The sphere's plasmon needs ε₁ near −3.5 and a small ε₂.", "From 2.54 eV to 2.92 eV, ε₁ is negative for one polarisation and positive for another, and that is the widest of several such stretches. But to count as hyperbolic it has to be larger in size than ε₂ in both, and no such range is 0.05 eV wide. Within that stretch it comes nearest at 2.72 eV, where ε is −0.92 + 10i along a, −3.1 + 9.5i along b and 1.0 + 10i along c."]}, "run_times": {"this_property": ["r²SCAN single point with independent-particle optics (12 atoms, 288 k-points, 144-point k-mesh for the optics, 177 bands, k·p interpolation between the k-points): 2.6 min on 4 vCPUs (AMD EPYC)."]}}